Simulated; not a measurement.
{"reaction": "MoO2Cl2 + H2O → MoO2Cl(OH) + HCl", "what": "Exchange of Cl in dichlorodioxomolybdenum with H2O, in the gas", "ligands": {"OH": "hydroxo"}, "about": "Each species is calculated as one uncharged molecule in vacuum, in its lowest form found, whatever its form in a real solid, liquid or vapour. Molecules are chosen to fill series, and some have never been made.", "series": ["Exchange of Cl in MO2Cl2 with H2O, in the gas", "Exchange of Cl in MoO2Cl2 with a co-reactant, in the gas"], "method": {"program": "The DFT code, in Gaussian basis sets, with all electrons and scalar relativity (X2C).", "structures": "Shapes, conformers and spins were searched with the learned potential OrbMol-v2. The lowest few of each spin were then relaxed in PBE0-D3(BJ), which also gave the harmonic vibrations. That used x2c-TZVPPall on C and H, and the energies' basis on other atoms.", "energies": "Single points on those structures, each with a search for lower electronic states, in x2c-TZVPPall (quadruple zeta from K on) with added diffuse functions, and with no counterpoise correction. Open shells are unrestricted, and so is a singlet where that lowers it. Each species has the spin that is lowest in ωB97M-V, which is the main method. ωB97M(2) is a double hybrid.", "CCSD(T)": "On restricted Hartree–Fock orbitals, in x2c-TZVPPall, plus MP2's change on going to x2c-QZVPPall with added diffuse functions. Hf to Hg instead have cc-pwCVTZ-PP and cc-pwCVQZ-PP, with core potentials. The valence is correlated, with any shells just under it, and the rest is frozen. It isn't extrapolated to a complete basis.", "thermal_terms": "An ideal gas at 1 bar, of rigid rotors with PBE0-D3(BJ)'s unscaled harmonic vibrations. The entropy of modes under about 100 cm⁻¹ is damped by Grimme's formula. Only one conformer counts, so entropies and free energies of floppy molecules are rough. All the methods share these terms, and the spin–orbit shift.", "charges_and_bond_orders": "Intrinsic charges and spin populations come from the DFT code's own form of intrinsic atomic orbitals, and bond orders are Wiberg–Mayer indices in similar orbitals.", "spin_orbit_coupling": "Its shift is that of self-consistent two-component PBE0, in a triple-zeta basis with spin–orbit core potentials on heavy atoms. A light degenerate radical has its first-order lowering instead, and a free F, Cl or Br atom has its hydride's shift plus that lowering (an atom's from the DFT code's built-in PBE atom)."}, "check_against_measurements": "This reaction counts as unchecked, as the check had too few cases like it. On 30 measured exchange enthalpies (nearly all the mean, per ligand, of replacing all of a centre's halides, methyls or hydrides with HF or water), ωB97M-V is off by a mean of 5 kJ/mol (11%), and passes the marks that were set beforehand.", "check_of_the_search": "Of 139 random reactions that were searched again, with 2.5 times the effort and other random starts, 0 of 263 species and 2 of 32 saddles came out over 4 kJ/mol lower. The largest fall in a barrier was 41 kJ/mol (13%). The reaction enthalpies moved by a mean of 0.1 kJ/mol (0.04%). That leaves out 1 whose repeat hadn't ended.", "products_less_reactants": {"enthalpy_at_298_K_kJ_per_mol": {"ωB97M-V": 20.8, "PBE0-D3(BJ)": 26.4, "r²SCAN-D4": 23.4, "ωB97M(2)": 27.6, "CCSD(T)": 26.0}, "agreement": "The 5 values agree on its sign. They span 7 kJ/mol, or 33% of ωB97M-V's.", "its_parts_kJ_per_mol": {"ωB97M-V electronic energy": 28.9, "spin–orbit shift": 0.1, "PBE0-D3(BJ) zero-point energy": -7.4, "heating to 298 K": -0.7}, "PBE0-D3(BJ)_entropy_at_298_K_J_per_mol_K": 6, "ωB97M-V_Gibbs_energy_at_1_bar_kJ_per_mol": {"298 K": 19, "500 K": 17, "700 K": 15}, "D3(BJ)_dispersion's_part_of_PBE0's_value_kJ_per_mol": 2.0}, "barrier": {"path": "One step, in the reactant's spin, in which one molecule of the co-reactant binds to the centre, and passes a hydrogen to the leaving ligand's donor atom. No other mechanism was searched, and one may be faster. Any complex of the two reactants isn't calculated here. Where a Lewis acid meets a base such as NH3 or H2O, the barrier from their complex can be higher by 100 kJ/mol or more.", "search": "It's the lowest found in 16 tries with the learned potential OrbMol-v2, refined in PBE0-D3(BJ). It was followed downhill to both sides in PBE0-D3(BJ) too.", "check_against_measurements": "This kind of step is unchecked, as the check had no such case. A check on 9 measured activation energies (of β-hydride elimination from alkyls of B, Al and Ga, and of the decay of SiH4, Si2H6 and GeH4) missed its marks, as only 5 gave a saddle in PBE0. With ωB97M-V added for such saddles, 9 of the same cases give one, and ωB97M-V is off by a mean of 10 kJ/mol (6.3%), and most on Si2H6, whose saddle lies under its products. Its changes between like molecules are 83% off, and too few are clear for a verdict.", "from_the_separate_reactants_to_the_saddle_without_tunnelling": {"enthalpy_at_298_K_kJ_per_mol": {"ωB97M-V": 48.6, "PBE0-D3(BJ)": 45.6, "r²SCAN-D4": 38.8, "ωB97M(2)": 49.1, "CCSD(T)": 50.1}, "agreement": "The 5 values agree on its sign. They span 11 kJ/mol, or 23% of ωB97M-V's.", "its_parts_kJ_per_mol": {"ωB97M-V electronic energy": 59.7, "spin–orbit shift": 0.1, "PBE0-D3(BJ) zero-point energy": -6.5, "heating to 298 K": -4.7}, "PBE0-D3(BJ)_entropy_at_298_K_J_per_mol_K": -141, "ωB97M-V_Gibbs_energy_at_1_bar_kJ_per_mol": {"298 K": 91, "500 K": 120, "700 K": 149}, "D3(BJ)_dispersion's_part_of_PBE0's_value_kJ_per_mol": -7.6}, "saddle_in_PBE0-D3(BJ)": {"imaginary_wavenumber_cm⁻¹": 685, "breaking": [{"bond": "O–H", "length_Å": 1.297, "order": 0.32}, {"bond": "Mo–Cl", "length_Å": 2.787, "order": 0.23}], "forming": [{"bond": "Cl–H", "length_Å": 1.458, "order": 0.57}, {"bond": "Mo–O", "length_Å": 1.998, "order": 0.56}], "moving_hydrogen's_intrinsic_charge_e": 0.3, "centre's_intrinsic_charge_e": 1.67, "atoms_Å": "Mo 0.000 0.000 0.000; O 0.402 -0.916 -1.319; O -1.384 0.820 -0.428; Cl 1.664 -1.374 1.765; Cl 1.502 1.670 0.234; O -0.902 -1.115 1.391; H 0.219 -1.463 1.942; H -1.767 -0.908 1.753"}}, "rates": {"method": "Transition-state theory for this one path, with no tunnelling or recrossing, for a free precursor molecule in 100 Pa of the co-reactant. It's capped where the step or its reverse would outrun the collisions of hard spheres 5 Å across. Where the two bind by over about 90 kJ/mol, most of the precursor can be held as their complex, and reacts more slowly than this. It's the forward rate alone, in the high-pressure limit, so a small molecule at a reactor's pressure can be far slower, and a surface far faster. The rates aren't checked against measurements, and an error of 10 kJ/mol changes one 8-fold at 300 °C. The methods share their entropies, whose error can be tenfold too, and isn't in the spread.", "200 °C": {"log10_of_the_rate_per_s": {"ωB97M-V": -2.8, "PBE0-D3(BJ)": -2.5, "r²SCAN-D4": -1.7, "ωB97M(2)": -2.9, "CCSD(T)": -3.0}, "spread_across_methods_in_powers_of_ten": 1.2, "in_ωB97M-V": {"set_by": "the saddle", "ΔH_kJ_per_mol": 49, "log10_of_the_prefactor_of_exp(−ΔH/RT)_per_s": 2.6}}, "300 °C": {"log10_of_the_rate_per_s": {"ωB97M-V": -1.8, "PBE0-D3(BJ)": -1.5, "r²SCAN-D4": -0.9, "ωB97M(2)": -1.9, "CCSD(T)": -1.9}, "spread_across_methods_in_powers_of_ten": 1.0, "in_ωB97M-V": {"set_by": "the saddle", "ΔH_kJ_per_mol": 50, "log10_of_the_prefactor_of_exp(−ΔH/RT)_per_s": 2.7}}, "400 °C": {"log10_of_the_rate_per_s": {"ωB97M-V": -1.1, "PBE0-D3(BJ)": -0.9, "r²SCAN-D4": -0.3, "ωB97M(2)": -1.1, "CCSD(T)": -1.2}, "spread_across_methods_in_powers_of_ten": 0.9, "in_ωB97M-V": {"set_by": "the saddle", "ΔH_kJ_per_mol": 51, "log10_of_the_prefactor_of_exp(−ΔH/RT)_per_s": 2.9}}}, "species": [{"species": "MoO2Cl2", "name": "dichlorodioxomolybdenum", "formula": "Cl2MoO2", "spin": "singlet", "starts_relaxed": {"by the learned potential": 16, "by DFT, until clearly higher": 3}, "in_PBE0-D3(BJ)": {"bonds_to_the_centre": [{"ligand": "O", "count": 2, "distances_Å": {"Mo–O": 1.66}, "bond_order": 1.88, "relaxed_force_constant_N_per_m": 878, "ligand's_intrinsic_charge_e": -0.46}, {"ligand": "Cl", "count": 2, "distances_Å": {"Mo–Cl": 2.246}, "bond_order": 0.85, "relaxed_force_constant_N_per_m": 282, "ligand's_intrinsic_charge_e": -0.33}], "angles_degrees": {"Cl–Mo–Cl": [111], "Cl–Mo–O": [110], "O–Mo–O": [107]}, "centre's_charge_e": {"intrinsic": 1.57, "Bader": 2.49}, "dipole_moment_D": 1.17, "highest_filled_level_eV": -9.98, "orbital_gap_eV": 6.18, "zero_point_energy_kJ_per_mol": 24.6, "entropy_at_298_K_J_per_mol_K": 338, "strongest_harmonic_infrared_bands_[cm⁻¹,km/mol]": [[243, 3], [447, 30], [462, 118], [1036, 182], [1073, 121]], "atoms_Å": "Mo 0.000 0.000 0.000; O -0.266 -1.165 -1.152; O -1.480 0.655 0.369; Cl 0.886 -0.942 1.836; Cl 1.343 1.594 -0.836"}}, {"species": "H2O", "name": "water", "formula": "H2O", "smiles": "O", "spin": "singlet"}, {"species": "MoO2Cl(OH)", "name": "chloro(hydroxo)dioxomolybdenum", "formula": "HClMoO3", "spin": "singlet", "starts_relaxed": {"by the learned potential": 24, "by DFT, until clearly higher": 3}, "in_PBE0-D3(BJ)": {"bonds_to_the_centre": [{"ligand": "O", "count": 2, "distances_Å": {"Mo–O": 1.666}, "bond_order": 1.85, "relaxed_force_constant_N_per_m": 865, "ligand's_intrinsic_charge_e": -0.51}, {"ligand": "Cl", "count": 1, "distances_Å": {"Mo–Cl": 2.258}, "bond_order": 0.82, "relaxed_force_constant_N_per_m": 273, "ligand's_intrinsic_charge_e": -0.36}, {"ligand": "OH", "count": 1, "distances_Å": {"Mo–O": 1.864}, "bond_order": 0.89, "relaxed_force_constant_N_per_m": 418, "ligand's_intrinsic_charge_e": -0.34}], "angles_degrees": {"Cl–Mo–O": [109, 110], "O–Mo–O": [108, 109, 110]}, "centre's_charge_e": {"intrinsic": 1.71, "Bader": 2.61}, "dipole_moment_D": 2.67, "highest_filled_level_eV": -9.6, "orbital_gap_eV": 6.59, "zero_point_energy_kJ_per_mol": 55.9, "entropy_at_298_K_J_per_mol_K": 346, "strongest_harmonic_infrared_bands_[cm⁻¹,km/mol]": [[450, 96], [639, 172], [1033, 221], [1066, 113], [3891, 233]], "atoms_Å": "Mo 0.000 0.000 0.000; O 0.329 -1.155 -1.156; O 0.041 1.494 -0.736; Cl -2.057 -0.370 0.855; O 1.285 -0.045 1.349; H 1.861 -0.799 1.501"}}, {"species": "HCl", "name": "hydrogen chloride", "formula": "HCl", "smiles": "Cl", "spin": "singlet"}], "run_times": ["search over shapes, conformers and spins, with the learned potential OrbMol-v2, 4 runs (2 to 6 atoms): 9 to 26 s each on 4 vCPUs (AMD EPYC).", "PBE0-D3(BJ) relaxations and vibrations, in the DFT code, 4 runs (2 to 6 atoms): 4 to 201 s each on 4 vCPUs (AMD EPYC).", "single points in four functionals, with PBE0's charges and bond orders, in the DFT code, 5 runs (2 to 8 atoms): 8 to 55 s each on 4 vCPUs (AMD EPYC).", "PBE0 single points without and with spin–orbit coupling, in the DFT code, 5 runs (2 to 8 atoms): 3 to 13 s each on 4 vCPUs (AMD EPYC).", "CCSD(T) in a triple-zeta basis, and MP2 in a quadruple-zeta one, in the DFT code, 2 runs (5 to 6 atoms): 23 s each on 8 vCPUs (AMD EPYC).", "CCSD(T) in a triple-zeta basis, and MP2 in a quadruple-zeta one, in the DFT code, 2 runs (2 to 3 atoms): 3 s each on 4 vCPUs (AMD EPYC).", "search for the saddle point, with the learned potential OrbMol-v2 (8 atoms): 89 s on 4 vCPUs (AMD EPYC).", "PBE0-D3(BJ) saddle search and vibrations, in the DFT code (8 atoms): 402 s on 4 vCPUs (AMD EPYC).", "CCSD(T) in a triple-zeta basis, and MP2 in a quadruple-zeta one, in the DFT code (8 atoms): 52 s on 16 vCPUs (AMD EPYC)."]}